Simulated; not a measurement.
{"material": "amorphous Hf₃₂La₃₀Si₂₂Al₁₆ oxide", "nominal_atomic_percent": {"Al": 5.78, "Hf": 11.55, "La": 10.83, "O": 63.9, "Si": 7.94}, "how_its_cells_were_made": "The learned potential PET-MAD-S 1.6 cooled 6 melts of about 100 atoms (starting temperature 4000 to 4500 K) at 88 to 99 K/ps, with its pressure corrected to DFT's, to 45% of their starting temperature, and then to 300 K in a few ps. VASP, in r²SCAN+rVV10 without spin, then relaxed each glass's atoms and volume at 0 K. Springs kept the hot anions from pairing. So fast a quench leaves more disorder than a real glass has, and the composition may really crystallise or unmix.", "cells": 6, "density": {"method": "The volume that VASP's r²SCAN+rVV10 gave after the learned potential's quench.", "known_error": "It was 4% from the measured density (root mean square) in 45 oxide glasses and dense films.", "g_per_cm3": 6.04}, "thermal_conductivity": {"method": "Calculated by the harmonic theory of Allen and Feldman, in r²SCAN+rVV10 without spin, by our plane-wave PAW DFT code. That relaxed each cell's atoms again at its volume, to 0.003 eV/Å, and found its force constants by perturbation theory, at 500 eV and Γ. They were interpolated to 4×4×4 wavevectors, with the long-ranged forces of the Born charges. A mode's diffusivity sums its couplings to the others by the heat flux, and we gave that sum's delta function a Gaussian's standard deviation of 1.1 to 1.2 meV, which is four spacings of the lower half of the modes. The modes have Bose–Einstein statistics, and the structure is frozen at every temperature. Anharmonicity, the long free paths of sound waves, any electrons' heat and a film's interfaces are left out.", "known_error": "It usually reads low, and it failed its check on films. For about 55 bulk oxide glasses at room temperature, it gave a median 0.8 of the measured value, and 0.65 to 1.1 for eight in ten. About a quarter of those were measured as diffusivities, which we multiplied by our own heat capacities. For 19 oxide and nitride films the median was 0.8 too, but that range was 0.5 to 1.6, and it predicted the changes between one laboratory's films no better than assuming none. In–Zn and In–Ga–Zn oxides read 0.45 to 0.75, and no oxide of Hf or Zr could be checked. Other temperatures are nearly unchecked, and the cold values can be much lower still, as Si₃N₄'s was at 100 K.", "numerical_tests": "In tests on three to fourteen oxide cells each, other k-points, a higher cutoff or HSE06 moved the value at 300 K by under 2%. Twice the atoms moved Al₂O₃'s by 2%, and SiO₂'s by −1 ± 8%. VASP's force constants, with our own sum, agreed within 3% in two cells.", "cautions": ["Some of these results are doubtful; see the notes after them."], "at_300_k_w_per_m_k": 0.679, "its_standard_error_over_the_cells": 0.01, "by_cell_at_300_k_w_per_m_k": {"1": 0.713, "2": 0.681, "3": 0.649, "4": 0.633, "5": 0.695, "6": 0.705}, "thermal_diffusivity_at_300_k_mm2_per_s": 0.309, "by_temperature_w_per_m_k": {"100 K": 0.349, "150 K": 0.475, "200 K": 0.567, "250 K": 0.633, "300 K": 0.679, "400 K": 0.739, "500 K": 0.772, "600 K": 0.793}, "notes_on_the_results": {"cautions": ["In cell 5, some interpolated modes away from Γ are imaginary, and are left out."]}}, "minimum_thermal_conductivity": {"method": "Cahill and Pohl's formula, for comparison, with the speeds of sound from Voigt's averages of VASP's r²SCAN+rVV10 elastic constants. For those a learned potential proposed how the ions follow a strain.", "known_error": "For about 75 oxides and nitrides, the value at 300 K was a median 1.0 times the measured one, and 0.7 to 1.6 for eight in ten. Such cells' Young's moduli average about a fifth under the measured ones, so the speeds are probably a tenth low.", "longitudinal_and_transverse_speeds_km_per_s": [4.9, 2.61], "at_300_k_w_per_m_k": 0.89, "at_high_temperature_w_per_m_k": 0.99}, "thermodynamics": {"method": "Our harmonic sums over the same r²SCAN+rVV10 modes of our DFT code, at constant volume.", "known_error": "They weren't checked against measurements. They leave out anharmonicity, expansion, the glass transition and the configurational entropy.", "heat_capacity_j_per_g_k": {"100 K": 0.156, "150 K": 0.229, "200 K": 0.287, "250 K": 0.331, "300 K": 0.365, "400 K": 0.41, "500 K": 0.438, "600 K": 0.455}, "vibrational_entropy_at_300_k_j_per_k_and_mole_of_atoms": 19.5, "zero_point_energy_mev_per_atom": 74.8}, "vibrations": {"method": "Our sums over the same harmonic r²SCAN+rVV10 modes and Allen–Feldman diffusivities of our DFT code, with the cells pooled. A participation ratio is 1 where all atoms share a mode's energy equally.", "known_error": "They weren't checked against measurements. In four cells of various glasses, VASP's wavenumbers agreed within about 5 cm⁻¹ (root mean square). So small a cell describes the lowest band poorly, and overstates a localised mode's participation ratio.", "columns": ["per cent of the modes", "their mean diffusivity in mm²/s", "per cent of the conductivity at 300 K", "their mean participation ratio at Γ", "per cent of the infrared intensity at Γ, by the Born charges of every cell"], "by_wavenumber_per_cm": {"0 to 100": [10.3, 0.513, 23.3, 0.2, 1.2], "100 to 200": [17.9, 0.333, 25.5, 0.32, 5.9], "200 to 300": [14.9, 0.264, 15.7, 0.39, 13.0], "300 to 400": [13.4, 0.279, 13.3, 0.35, 16.2], "400 to 500": [12.1, 0.286, 10.6, 0.33, 14.9], "500 to 600": [9.9, 0.262, 6.8, 0.31, 11.4], "600 to 700": [6.1, 0.22, 2.9, 0.2, 7.7], "700 to 800": [4.5, 0.108, 0.8, 0.11, 6.1], "800 to 900": [3.7, 0.078, 0.4, 0.06, 6.6], "900 to 1000": [4.7, 0.104, 0.5, 0.09, 9.9], "1000 to 1100": [2.3, 0.134, 0.2, 0.06, 6.4], "1100 to 1200": [0.3, 0.049, 0.0, 0.03, 0.7]}}, "dielectric_response": {"method": "Perturbation theory in r²SCAN+rVV10 by our DFT code, on a shifted 2×2×2 mesh, with the ions' part from the harmonic modes at Γ. One soft mode can dominate that part in a cell, so these are medians over every cell.", "known_error": "These weren't themselves checked against measurements. In 356 oxide cells both constants were a median 2% above those of a method in VASP, whose static constant erred by about 25% against measured oxides. That one was 1.6 to 1.8 times too high for five of nine films with much La or Zr, and only 0.4 to 0.6 of the four highest measured constants, those of Nb₂O₅, SrTa₂O₆, LaLuO₃ and a bismuth borate.", "electronic_dielectric_constant": 3.6, "static_dielectric_constant": 15.0, "mean_born_charges_e": {"Al": 2.84, "Hf": 4.7, "La": 4.09, "O": -2.21, "Si": 3.33}}, "run_times": ["r²SCAN+rVV10 relaxation, perturbation theory with a field and Allen–Feldman sums in our DFT code, 6 runs (97 to 102 atoms): 485 to 743 s each on 16 vCPUs (AMD EPYC)."]}